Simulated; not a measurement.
{"formula": "Cu3Si", "space_group": "Cmmm", "property": "optical response and colour of a metal", "method": {"name": "r²SCAN", "program": "dft", "known_error": "In our tests on 21 metals, its reflectance near 633 nm missed the measured one by 4 percentage points in the median, but by 19 to 28 in copper, TiN and AuAl₂, and in an earlier test by 38 in VN."}, "notes": ["The spectrum is that of independent particles, without local fields or spin–orbit coupling. The free electrons' damping isn't calculated, but taken as 0.1 eV. The transitions between bands are smeared by 0.1 eV, and their lifetimes, which would smooth peaks and dips, are left out.", "A reflectance is a flat surface's at normal incidence, and the colour is that of its mirror reflection in daylight. They and ε are means over polarisations. The film is free-standing and has that mean ε, and the sunlight is AM1.5G. The sphere is far smaller than the wavelength, and a value for a range is a mean over photon energy.", "r²SCAN puts the filled d bands of Cu too high, so any transitions from them begin too low, in a true metal by some tenths of an eV.", "The lowest plasmon is taken as the first energy at which ε₁ rises through zero with an ε₂ under 2, or under 5 if that zero is sharp. The strongest peak of energy loss can lie far higher. Over 8 eV ε₁ often grazes zero, so the plasmon can be many eV wide, and another zero could have counted. Its energy hasn't been tested against measurement."], "caution": "The crystal's structure or ground state is in some doubt; see the notes after the results.", "structure": {"cell": {"a": 5.036, "b": 7.008, "c": 2.648}, "sites": [["Cu", "2a", 0, 0, 0], ["Cu", "4f", 0.25, 0.25, 0.5], ["Si", "2b", 0.5, 0, 0]], "relaxed_in": "r²SCAN", "starting_structure": "a calculated one from the Alexandria database"}, "values": {"unscreened_plasma_energy_of_free_electrons_eV": 7.85, "least_unscreened_plasma_energy_over_polarisations_eV": 7.36, "polarisation_of_plasmon_and_onset": "along c", "lowest_plasmon_eV": 16.91, "interband_onset_eV": null, "reflectance_percent": {"450 nm": 66, "550 nm": 69, "633 nm": 69, "650 nm": 69}, "permittivity_at_633_nm": {"ε1": -13, "ε2": 20}, "interband_ε2": {"0.5 eV": 34, "0.75 eV": 30, "1 eV": 26, "1.25 eV": 25, "1.5 eV": 22, "2 eV": 19, "3 eV": 9.0, "5 eV": 8.1}, "plasmonic_quality_−ε1/ε2_at_633_nm": 0.67, "colour_CIELAB": {"L*": 87, "a*": -1, "b*": 2, "C*": 3}, "sunlight_absorbed_by_an_opaque_piece_percent": 27, "daylight_through_a_10_nm_film_percent": 22, "width_of_hyperbolic_range_eV": 0.0, "absorption_of_a_small_sphere_in_water_um2_per_um3": {"400 to 700 nm": 15, "700 to 1350 nm": 4.0}, "mean_interband_ε2_from_800_to_2500_nm": 27}, "ground_state": {"method": "r²SCAN", "program": "dft", "energy_above_hull_meV_per_atom": 92, "magnetic_order": "none"}, "notes_on_the_results": {"notes": ["The free electrons' plasma energy is 7.85 eV (7.4 along a, 7.9 along b and 8.3 along c). The plasmon is given for light polarised along c, where the crystal conducts best. That polarisation's ε₁ first rises through zero at 4.12 eV, but with an ε₂ of 4.6 that is too damped to count as a plasmon. With such a loss a zero counts only if its width is under a fifth of its energy, and this one's width is 1.04 eV. The lowest zero that is sharp, or has little loss, is the plasmon at 16.91 eV.", "Up to 8 eV, the mean ε₂ of the transitions between bands has a local peak of 8.8 at 5.3 eV. For light polarised along c, the ε₂ of the transitions between bands is already over 1 at 0.3 eV, the lowest energy that is looked at, so no onset is given. A clear window, in which it stays under 1 just above the plasmon, is looked for only where the plasmon lies under 5 eV.", "At 633 nm, by axis, ε is −3.3 + 23i along a, −12 + 22i along b and −25 + 15i along c. Depending on the polarisation, it reflects 59% along a, 68% along b and 82% along c, a contrast of 24 points by the unrounded values.", "Between 0.5 and 5 eV, a small sphere of it in water absorbs with its most prominent peak at 3.96 eV, where its cross-section for each volume is 62 μm² per μm³ and ε is −1.4 + 4.6i for the polarisation that absorbs most. The sphere's plasmon needs ε₁ near −3.5 and a small ε₂.", "From 4.13 eV to 5.30 eV, ε₁ is negative for one polarisation and positive for another. But to count as hyperbolic it has to be larger in size than ε₂ in both, and no such range is 0.05 eV wide. Within that stretch it comes nearest at 4.60 eV, where ε is −2.0 + 8.3i along a, −0.88 + 7.3i along b and 1.5 + 6.5i along c.", "The remaining notes are on the crystal's structure and ground state.", "Another structure of this formula, one built by analogy in space group Pmmn, lies 80 meV per atom below the crystal."]}, "run_times": {"this_property": ["r²SCAN single point with independent-particle optics (4 atoms, 1,152 k-points, 288-point k-mesh for the optics, 48 bands, k·p interpolation between the k-points): 36 s on 4 vCPUs (AMD EPYC)."]}}